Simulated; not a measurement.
{"formula": "BaCu2O2", "space_group": "I4_1/amd", "property": "barrier to an ion's migration", "of": {"ion": "Cu", "charge": 1, "mechanism": "interstitial", "path": "the easiest"}, "method": {"name": "r²SCAN in a supercell, on paths from nudged elastic bands in the learned potential PET-MAD", "program": "The DFT code, with UPET 0.3.1 and ASE 3.30 for the paths", "known_error": "For insulators' own interstitials we have compared only four barriers with measurements, and plain r²SCAN was 0.2 to 0.4 eV too low for F in three fluorites, and 0.06 for Ag in AgBr."}, "notes": ["The barrier is the least energy, above the lowest form of one isolated interstitial, at which the hops that were found join into an endless path. The energy to make the interstitial, its binding to other defects, and zero-point motion are left out.", "The supercell has 80 atoms and repeats every 11.5 Å, with the crystal's lattice held. The interstitial is made by adding Cu⁺, against a uniform background charge, so no polaron goes with it.", "The potential's own values, the hops' lengths and the size corrections come from structures that the learned potential PET-MAD relaxed and DFT didn't. The potential was trained on r²SCAN, and has no notion of charge.", "Each energy has its own size correction, for the strain between the defect and its periodic copies, which the potential finds in a cell of 320 atoms.", "Fixed settings of the search for hops, unless a run says otherwise: BFGS relaxes the defect's forms to 0.015 eV/Å or for 150 steps, whichever comes first. A band starts with 5 to 9 images between its ends, and has springs of 1 eV/Å² and the improved tangent. FIRE moves it to 0.3 eV/Å or for 25 steps, and then, with its top image climbing and looser limits for the others, to 0.04 eV/Å or for 80 steps. A band that passes a resting place is split there. A top image that hasn't settled is then moved on its own, by BFGS. A hop is given up if its ends relax to other places, if over 0.12 eV/Å is left on its top image, or if an atom jumps over 2.2 Å between images. In a larger cell BFGS relaxes each form and saddle to 0.01 eV/Å or for 110 steps, with a saddle kept from moving along its band. Any band still running 120 minutes into the search is stopped, and so is any relaxation at 180 minutes.", "Fixed settings of DFT's correction of a hop: it takes up to 10 quasi-Newton steps, which start from the potential's force constants and move no atom over 0.2 Å. They end once the next is predicted to change the energy by under 0.02 eV, or 0.06 after the last that is allowed, and that change is added. A saddle whose first forces reach 0.15 eV/Å (rms) is also tested by a step off it.", "The remaining notes are on the crystal's structure and ground state.", "r²SCAN puts Cu's and Ag's filled d levels too high, so such a compound's gap is typically 0.8 to 1.5 eV too narrow, and can close."], "caution": "Some of these results are doubtful; see the notes after them.", "values": {"barrier_eV": 0.11, "path_crosses_the_crystal": "in all three directions", "hops_calculated_in_DFT": [{"between": "form A and form B", "atoms_move_by_Å": [1.17, 0.91], "saddle_above_the_lowest_form_eV": 0.11}], "energy_above_the_lowest_form_eV": {"form A": 0.0, "form B": 0.1}, "neighbours_of_the_ion_that_moves_farthest": {"at_the_limiting_saddle": "2 O at 1.88 Å and 2 Cu at 2.28 to 2.62 Å", "nearest_other_atom_there": "Cu at 2.67 Å", "nearest_O_there_had_they_not_moved": "1.82 to 2.02 Å"}, "size_correction_in_the_barrier_eV": -0.01, "by_the_learned_potential_alone": {"barrier_eV": 0.05, "energies_along_the_limiting_hop_without_size_correction_eV": [0.0, 0.01, 0.04, 0.06, 0.06, 0.05, 0.05], "limiting_hop_bows_by_Å": 0.0}}, "structure": {"origin_choice": 2, "cell": {"a": 5.729, "c": 10.034}, "sites": [["Ba", "4a", 0, 0.75, 0.125], ["Cu", "8d", 0, 0, 0.5], ["O", "8e", 0, 0.25, 0.1372]], "relaxed_in": "r²SCAN", "starting_structure": "a measured one from the Crystallography Open Database"}, "ground_state": {"method": "r²SCAN", "program": "dft", "energy_above_hull_meV_per_atom": 0, "magnetic_order": "none"}, "notes_on_the_results": {"notes": ["As the potential relaxes it, without DFT, the interstitial can rest in several forms. Form A is a pair of Cu atoms 2.33 Å apart, in place of one on a site of Cu. Form B, which is 0.04 eV higher, is at (0.00, 0.25, 0.37), with 6 O at 2.59 to 2.91 Å and 4 Cu at 2.32 Å.", "On the potential's interstitial and saddle, r²SCAN found forces of 0.08 eV/Å (rms). Relaxing them in r²SCAN moved atoms by up to 0.15 Å. That took 1 step for the interstitial and 1 step for the saddle.", "In the supercell the potential has 0.06 eV for the saddle that limits its own easiest path, and on the same structures, with no atom moved, a second potential, PET-OMat, has 0.10 eV.", "The search follows a limited number of forms and hops, and can miss a lower path. Of 2 candidate hops, 1 was followed to a saddle."]}, "run_times": {"this_property": ["The learned potential PET-MAD, relaxations and nudged elastic bands for an interstitial's hops (81 atoms, at least 1 path, minima and saddles relaxed again with 321 atoms): 2.4 min on 16 vCPUs (AMD EPYC).", "The learned potential PET-MAD, finite-difference Hessian to precondition DFT's steps, 3 runs (81 atoms): 77 to 79 s each on 4 vCPUs (AMD EPYC), summing to 3.9 min.", "r²SCAN single point, 6 runs (81 atoms, 1 k-point, charged cell): 99 s to 2.8 min each on 4 vCPUs (Intel Xeon), summing to 14 min.", "Together these used 1.8 vCPU-hours."]}}